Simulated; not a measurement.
{"formula": "Sc3Al5", "space_group": "Cmcm", "property": "relaxed structure and formation energy", "method": {"name": "r²SCAN", "program": "dft", "known_error": "On alloys and other crystals with few anions or none in our tests, it missed measured formation enthalpies by 0.05 eV per atom and volumes by 1.5% on average. Its competing phases and elements may have used any of our builds. Put on one zero, their energies agreed within 0.13 meV per atom in nine of ten, but about one magnetic run in fifty ended in another state."}, "notes": ["A learned potential took the relaxation's first steps, and DFT finished it. No distortion of lower symmetry was looked for, except any that an order of spins or orbitals brings, so the crystal may be unstable against one.", "The hull is built from a list of measured and predicted phases of these elements, in the same method. Most of those were relaxed by a learned potential and then loosely by DFT, which in a few left the potential's cell as it was.", "In our tests the cohesive energies of 22 transition metals missed by 0.4 eV per atom on average, and a compound carries its elements' errors in proportion.", "The states at the Fermi level are averaged over about 0.1 eV.", "A label such as Sc1 counts that element's sites, in the structure's order.", "The formation energy is relative to hcp Sc (ferromagnetic in r²SCAN, unlike the real metal; the moments lower that metal by about 40 meV per Sc atom) and fcc Al."], "structure": {"cell": {"a": 8.936, "b": 7.184, "c": 9.32}, "sites": [["Sc", "4c", 0, 0.1165, 0.25], ["Sc", "8e", 0.2937, 0, 0], ["Al", "4c", 0, 0.5077, 0.25], ["Al", "8f", 0, 0.1932, 0.5499], ["Al", "8g", 0.2156, 0.7866, 0.25]], "relaxed_in": "r²SCAN", "before_relaxation": {"source": "a calculated one from the Alexandria database", "space_group": "Cmcm", "cell": {"a": 8.945, "b": 7.213, "c": 9.343}, "sites": [["Sc", "4c", 0, 0.1143, 0.25], ["Sc", "8e", 0.2936, 0, 0], ["Al", "4c", 0, 0.5051, 0.25], ["Al", "8f", 0, 0.1938, 0.5485], ["Al", "8g", 0.2163, 0.7861, 0.25]]}}, "values": {"formation_energy_eV_per_atom": -0.464, "energy_above_hull_meV_per_atom": 53, "cohesive_energy_eV_per_atom": 4.22, "band_gap_eV": 0.0, "states_at_fermi_level_per_eV_per_atom": 0.51, "unenhanced_sommerfeld_coefficient_mJ_per_K2_per_mol_of_atoms": 1.2, "density_g_per_cm3": 3.0, "volume_Å3_per_atom": 18.7, "magnetic_order": "none", "dimensions_of_bonding": 3, "is_polar": false, "nearest_neighbours_Å": {"Al–Al": 2.69, "Sc–Al": 2.81}, "neighbours": {"Sc1": "9 Al at 2.81 to 3.05 Å and 4 Sc at 3.61 Å", "Sc2": "10 Al at 2.87 to 3.11 Å and 5 Sc (2 at 3.61, 2 at 3.68 and 1 at 3.69 Å)", "Al1": "6 Al (2 at 2.78, 2 at 2.85 and 2 at 3.00 Å) and 5 Sc (1 at 2.81 and 4 at 2.97 Å)", "Al2": "4 Al (2 at 2.69, 1 at 2.85 and 1 at 2.93 Å) and 6 Sc at 2.85 to 3.01 Å", "Al3": "4 Al (2 at 2.69, 1 at 2.78 and 1 at 3.00 Å) and 6 Sc at 2.82 to 3.11 Å"}, "lowest_mixture_of_other_formulas": [{"formula": "ScAl2", "space_group": "Fd-3m", "share_of_atoms": 0.75, "formation_energy_eV_per_atom": -0.53, "structure_is_from": "the Materials Project"}, {"formula": "ScAl", "space_group": "Pbam", "share_of_atoms": 0.25, "formation_energy_eV_per_atom": -0.479, "structure_is_from": "OQMD"}], "energy_above_that_mixture_meV_per_atom": 53}, "notes_on_the_results": {"notes": ["Another structure of this formula, one built by analogy with a form of Sc₃Ga₅, in space group Pnma, lies 3 meV per atom below the crystal, which counts as a tie, and has nearly the same volume.", "No lower state came from starting with parallel or opposed spins."]}, "run_times": {"relaxation_and_ground_state": ["The learned potential PET-MAD, first guess at the structure, which DFT may not use (16 atoms): 13 s on 4 vCPUs (AMD EPYC).", "r²SCAN single point, 3 runs (16 atoms): from 13 s (108 k-points, light settings) to 21 s (32 k-points, spin-polarised) on 4 vCPUs (AMD EPYC), summing to 49 s.", "r²SCAN single point, 9 runs: from 7 s (16 atoms, 108 k-points, spin-polarised, light settings) to 26 s (32 atoms, 64 k-points, spin-polarised, light settings) on 16 vCPUs (AMD EPYC), summing to 2.0 min.", "r²SCAN relaxation (16 atoms, 144 k-points, 5 steps): 9 s on 16 vCPUs (AMD EPYC).", "r²SCAN single point with band energies (16 atoms, 144 k-points, bands at 140 k-points): 14 s on 16 vCPUs (AMD EPYC).", "Together these used 43 vCPU-minutes."]}}